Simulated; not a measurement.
{"formula": "Cr3AsN", "space_group": "I4/mcm", "property": "magnetocrystalline anisotropy and orbital moments", "method": {"name": "r²SCAN with spin–orbit coupling, in the projected form, by second variation, summed by tetrahedra, without the spins' canting", "program": "dft", "known_error": "On 20 ferromagnetic metals in our tests, given their measured structures and orders, it had the measured easy direction for 16 and the anisotropy constant within a factor of two for 10, but another order can reverse its sign. r²SCAN has no unique form for spins that can tilt. On 60 random magnets with small cells, in the DFT code but with smearing, older PAW data and coarser k-meshes, the spin–orbit part in its multicollinear form, which we trust less, differed from the projected form's by a median of 21%, and had the other sign for 6."}, "notes": ["In the calculated order, spins are parallel out to 2.80 Å, and opposed in all of the Cr1–Cr2 pairs at 2.87 Å and in none of the Cr1–Cr1 pairs at 3.79 Å. An element's sites are numbered as they come in the structure. The real crystal's pattern can be another.", "The anisotropy is for 0 K, and includes the dipolar energy. We haven't tested the orbital moments against measurements.", "The remaining notes are on the crystal's structure and ground state.", "A real form can lie above another if it is made at high pressure or temperature. DFT can also misrank two forms, as r²SCAN puts rutile above anatase, and hcp Co above bcc.", "r²SCAN can give a metal moments that are too large, or that the real one lacks, and can choose the wrong order.", "r²SCAN's large moments on Cr made several metals' volumes over 5% too large in our tests.", "r²SCAN puts the magnetic metals Cr, Fe and Co too low in energy beside many of their compounds, so this crystal's energy above the hull may be too high."], "caution": "The crystal's structure or ground state is in some doubt; see the notes after the results.", "structure": {"cell": {"a": 5.357, "c": 8.293}, "sites": [["Cr", "4a", 0, 0, 0.25], ["Cr", "8h", 0.1737, 0.6737, 0], ["As", "4b", 0, 0.5, 0.25], ["N", "4c", 0, 0, 0]], "relaxed_in": "r²SCAN", "starting_structure": "a measured one from the Crystallography Open Database"}, "values": {"anisotropy_constant_MJ_per_m3": -0.66, "anisotropy_energy_meV_per_magnetic_atom": -0.082, "easy_plane_at_right_angles_to": "c", "direction_is_clear_of_the_k_point_error": true, "field_that_turns_it_out_of_the_plane_T": 8.3, "spin_magnetisation_T": 0.2, "orbital_moments_μB": {"spins along c": {"Cr1": -0.005, "Cr2": 0.002}, "spins along a": {"Cr1": -0.01, "Cr2": -0.008}}}, "ground_state": {"method": "r²SCAN", "program": "dft", "energy_above_hull_meV_per_atom": 137, "magnetic_order": "ferrimagnetic", "kind_of_order_is_decided_in_this_method": false}, "notes_on_the_results": {"notes": ["Spin–orbit coupling is added to the collinear state by second variation. In r²SCAN the spin moments within atomic spheres are Cr1 −2.56, Cr2 1.69, N −0.04 μB.", "The spins lie in the plane at right angles to c. Along c they cost 0.082 meV per magnetic atom more, so K = −0.66 MJ/m³, to within about 0.01 from the k-points and how they are summed.", "In meV per magnetic atom, the energy along a less that along c is made of −0.038 from spin–orbit coupling in second variation with smearing, +0.000 from removing the smearing and −0.044 from the dipolar fields between the atoms (without a sample's shape). Half the change in each element's spin–orbit energy is Cr −0.055, As +0.017, N +0.000. That splits what two elements cause together equally between them, and would add up to the first part if second order were exact.", "Orbital moments are means over a site's atoms, projected on orthogonalised (Löwdin) atomic orbitals, in second variation, and positive where parallel to the atom's spin.", "As a magnet it has no easy axis, and so no magnetic hardness.", "The dipolar part is summed over the spin density of the run without spin–orbit coupling. It leaves out each atom's field on itself, taking an atom to be all the points that lie nearest to it. With touching spheres as the atoms, it would be −0.043 meV per magnetic atom, in place of −0.044.", "In its projected form, r²SCAN sees the spin density only along the direction that is being tested, so a tilt of the spins away from that direction has no exchange field. Symmetry lets the spins cant when they lie along some of these directions. The projected form leaves out the energy of that canting, which can exceed the whole anisotropy, and reverse its sign.", "The finest k-mesh has 2,744 points. The directions' energies are summed on it by tetrahedra, which have no smearing but converge more slowly with the k-mesh. The density, the spin and orbital moments and the elements' shares have a Gaussian smearing of 0.1 eV. The PAW data and the cutoff, of 561 eV, are the defaults of the DFT code.", "The remaining notes are on the crystal's structure and ground state.", "Another structure of this formula, one built by analogy in space group Cmcm, lies 26 meV per atom below the crystal.", "The magnetic order is undecided, since the lowest states are too close to rank with confidence."]}, "run_times": {"this_property": ["r²SCAN single point (10 atoms, 7×7×7 k-mesh, spin-polarised): 43 s on 4 vCPUs (Intel Xeon).", "NumPy and SciPy, dipolar sum over the spin density: 9 s on 4 vCPUs (Intel Xeon).", "r²SCAN single point with force-theorem magnetic anisotropy, continued from the converged state (10 atoms, 7×7×7 k-mesh, 14×14×14 k-mesh for the non-self-consistent bands, spin-polarised): 5.7 min on 4 vCPUs (Intel Xeon).", "Together these used 26 vCPU-minutes."]}}